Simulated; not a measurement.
{"formula": "Li2TiCl6", "space_group": "R-3", "property": "refractive index and optical absorption", "method": {"name": "r²SCAN+rVV10 by independent particles, moved to HSE06's gap, without excitons, local fields, phonons or spin–orbit coupling", "program": "dft", "known_error": "In our tests on 54 crystals with direct gaps over 1.2 eV, it missed the refractive index measured below the gap by 3% on average, while Abbe numbers were about a quarter too high, and absorption near the edge was often only half the measured."}, "notes": ["Local fields would lower the index and the absorption most for light polarised perpendicular to its layers. In our tests on four layered semiconductors, that index less the one within the layers was 0.2 to 0.6 too high, so a large birefringence may be half the real one, and a small one many times too small or of the wrong sign.", "The onsets share the error of HSE06's gap. We have no test on such crystals, and in our tests on other compounds of early transition metals HSE06 was usually wider than the measured gap, mostly an edge of absorption, by 0.4 to 1.0 eV.", "The remaining notes are on the crystal's structure and ground state.", "The gap of a halide in r²SCAN+rVV10 is typically 25 to 35% too narrow, by our tests."], "values": {"refractive_index_at_long_wavelengths": 1.98, "electronic_permittivity": 3.92, "refractive_index_at_589_nm": 2.08, "refractive_index_at_589_nm_by_polarisation": {"across c": 2.09, "along c": 2.07}, "birefringence_at_long_wavelengths": 0.021, "birefringence_at_589_nm": 0.02, "abbe_number": 12, "onset_of_direct_absorption_at_1_per_μm_eV": 3.44, "onset_above_band_gap_eV": 0.03, "onset_of_direct_absorption_at_10_per_μm_eV": 3.63, "direct_absorption_at_589_nm_per_μm": 0, "efficiency_of_an_ideal_solar_cell_0.5_μm_thick_by_direct_absorption_percent": 1.5}, "structure": {"cell": {"a": 6.157, "c": 17.191}, "sites": [["Li", "6c", 0, 0, 0.3324], ["Ti", "3a", 0, 0, 0], ["Cl", "18f", 0.0023, 0.3131, 0.0788]], "relaxed_in": "r²SCAN+rVV10", "starting_structure": "a calculated one, made by putting other elements into a structure from the Materials Project or the Crystallography Open Database and relaxing it with the learned potential PET-OMat"}, "ground_state": {"method": "r²SCAN+rVV10", "program": "dft", "energy_above_hull_meV_per_atom": 0, "magnetic_order": "none"}, "notes_on_the_results": {"notes": ["Every transition is moved up by 1.01 eV, which makes the least direct gap 3.44 eV, as in HSE06. The band gap in HSE06 is 3.41 eV, and without phonons nothing is absorbed between the two.", "The transition across r²SCAN+rVV10's least direct gap, at Γ, is weak: its Kane energy 2|p|²/m is 0.37 eV, as a mean over polarisations (0.00 across c and 1.1 along c). The first transition at that point whose mean Kane energy is 1 eV or more lies 2.21 eV higher.", "Some polarisation reaches 1 per μm at 3.44 eV, and at 3.55 eV all of them do, a spread of 0.12 eV. By axis, it is first reached at 3.55 eV across c and 3.44 eV along c.", "Up to 10 eV, the mean ε₂, smoothed by 0.1 eV, has peaks of 5.5 at 3.9 eV, 3.8 at 4.5 eV, 3.8 at 6.1 eV and 3.1 at 7.4 eV."]}, "run_times": {"this_property": ["HSE06 single point with band energies (9 atoms, 4×4×4 k-mesh, bands at 2 k-points): 21 s on 16 vCPUs (Intel Xeon).", "r²SCAN+rVV10 single point with independent-particle optics (9 atoms, 98 k-points, 72 bands, k·p interpolation between the k-points): 39 s on 4 vCPUs (Intel Xeon).", "r²SCAN+rVV10 single point with independent-particle optics (9 atoms, 98 k-points, 1 k-point for the optics, 21 empty bands): 35 s on 4 vCPUs (Intel Xeon).", "Together these used 11 vCPU-minutes."]}}